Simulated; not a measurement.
{"formula": "LaNi2", "space_group": "I4_1/amd", "property": "relaxed structure and formation energy", "method": {"name": "r²SCAN", "program": "dft", "known_error": "On magnetic metals in our tests, it missed measured formation enthalpies by 0.08 eV per atom and volumes by 2% on average. Its competing phases and elements may have used any of our builds. Put on one zero, their energies agreed within 0.13 meV per atom in nine of ten, but about one magnetic run in fifty ended in another state."}, "notes": ["A learned potential took the relaxation's first steps, and DFT finished it. No distortion of lower symmetry was looked for, except any that an order of spins or orbitals brings, so the crystal may be unstable against one.", "The hull is built from a list of measured and predicted phases of these elements, in the same method. Most of those were relaxed by a learned potential and then loosely by DFT, which in a few left the potential's cell as it was.", "In our tests the cohesive energies of 22 transition metals missed by 0.4 eV per atom on average, and a compound carries its elements' errors in proportion.", "The states at the Fermi level are averaged over about 0.1 eV.", "The formation energy is relative to double hcp La and ferromagnetic fcc Ni."], "caution": "Some of these results are doubtful; see the notes after them.", "structure": {"origin_choice": 2, "cell": {"a": 4.023, "c": 14.104}, "sites": [["La", "4a", 0, 0.75, 0.125], ["Ni", "8e", 0, 0.25, 0.2924]], "relaxed_in": "r²SCAN", "before_relaxation": {"source": "a calculated one from the Alexandria database", "space_group": "I4_1/amd", "origin_choice": 2, "cell": {"a": 4.019, "c": 14.347}, "sites": [["La", "4a", 0, 0.75, 0.125], ["Ni", "8e", 0, 0.25, 0.2931]]}}, "values": {"formation_energy_eV_per_atom": -0.254, "energy_above_hull_meV_per_atom": 22, "cohesive_energy_eV_per_atom": 4.67, "band_gap_eV": 0.0, "states_at_fermi_level_per_eV_per_atom": 0.82, "unenhanced_sommerfeld_coefficient_mJ_per_K2_per_mol_of_atoms": 1.94, "density_g_per_cm3": 7.46, "volume_Å3_per_atom": 19.02, "magnetic_order": "ferromagnetic", "kind_of_order_is_decided_in_this_method": false, "net_moment_μB_per_formula_unit": 0.2, "dimensions_of_bonding": 3, "is_polar": false, "nearest_neighbours_Å": {"Ni–Ni": 2.33, "La–Ni": 3.07}, "neighbours": {"La": "12 Ni (8 at 3.07 and 4 at 3.10 Å)", "Ni": "3 Ni (1 at 2.33 and 2 at 2.34 Å) and 6 La (4 at 3.07 and 2 at 3.10 Å)"}, "lowest_mixture_of_other_formulas": [{"formula": "La7Ni16", "space_group": "I-42m", "share_of_atoms": 0.852, "formation_energy_eV_per_atom": -0.278, "structure_is_from": "the Materials Project"}, {"formula": "LaNi", "space_group": "Cmcm", "share_of_atoms": 0.148, "formation_energy_eV_per_atom": -0.264, "structure_is_from": "the Materials Project"}], "energy_above_that_mixture_meV_per_atom": 22}, "measured": ["Measured on LaNi2 (phase not stated): Sommerfeld coefficient 4.173 mJ/(K²·mol of atoms) (low-temperature heat capacity).", "Measured on LaNi2 (phase not stated): band gap 0 eV (a metal, no gap).", "Measured on LaNi2 (phase not stated): formation enthalpy -59.9 kJ/mol.", "Measured on LaNi2 (Fd-3m): volume 15.86 Å³/atom (diffraction).", "Measured on LaNi2 (Fd-3m): volume 16.56 Å³/atom (diffraction)."], "notes_on_the_results": {"notes": ["Another structure of this formula, one from the Materials Project in space group Fd-3m, lies 2 meV per atom above the crystal, which counts as a tie, and its volume is about 14% smaller.", "The magnetic order is undecided, since the lowest states are too close to rank with confidence. DFT often gives a metal weak moments that the real one lacks, so this one's may not be real."]}, "run_times": {"relaxation_and_ground_state": ["The learned potential PET-OMat, first guess at the structure, which DFT may not use (6 atoms): 8 s on 4 vCPUs (AMD EPYC).", "r²SCAN single point, 10 runs (6 atoms): from 8 s (288 k-points, light settings) to 61 s (288 k-points, spin-polarised, light settings) on 4 vCPUs (Intel Xeon), summing to 3.9 min.", "r²SCAN single point (12 atoms, 144 k-points, spin-polarised, light settings): 25 s on 16 vCPUs (Intel Xeon).", "r²SCAN relaxation, 2 runs (6 atoms, 400 k-points, spin-polarised, 4 steps): 11 to 16 s each on 16 vCPUs (Intel Xeon).", "r²SCAN single point with band energies (6 atoms, 800 k-points, bands at 172 k-points, spin-polarised): 30 s on 16 vCPUs (Intel Xeon).", "Together these used 38 vCPU-minutes."]}}